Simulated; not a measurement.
{"formula": "C6H10O6", "space_group": "C2", "property": "effective masses", "method": {"name": "r²SCAN+rVV10 without spin–orbit coupling or phonons, as the bare bands' conductivity masses, averaged over each edge's carriers at 300 K", "program": "The DFT code and BoltzTraP2 26.3.1"}, "notes": ["A carrier's mass is the harmonic mean over directions.", "The distance to the next band is the least at one k-point, among the states within 0.1 eV of the edge.", "A density-of-states mass gives the effective density of states at 300 K, and can lie under the conductivity mass where a band isn't parabolic.", "Values are capped at 50 mₑ. A heavier mass is only rough, and the interpolation's noise can make it far too light.", "Coordinates of k are in the reciprocal axes of the conventional cell.", "The remaining notes are on the crystal's structure and ground state.", "In a crystal of molecules, the gap in r²SCAN+rVV10 was typically 35 to 45% narrower than by G₀W₀ in our tests."], "values": {"electron_mass_mₑ": 16, "electron_masses_by_direction_mₑ": {"along b": 8.4, "at 10° from c": 18, "at 10° from the normal to the bc plane": "over 50"}, "electron_density_of_states_mass_mₑ": 14, "effective_density_of_conduction_states_at_300_K_per_cm3": 1.3e+21, "conduction_bottom_at": "near k = (1, 0.44, −0.5)", "distance_to_the_next_conduction_band_eV": 0.6, "hole_mass_mₑ": 4.4, "hole_masses_by_direction_mₑ": {"along b": 1.5, "at 4° from a": 31, "at 4° from the normal to the ab plane": "over 50"}, "hole_density_of_states_mass_mₑ": 10, "effective_density_of_valence_states_at_300_K_per_cm3": 7.9e+20, "valence_top_at": "zone-boundary point k = (0.5, 0.5, −0.5)", "distance_to_the_next_valence_band_eV": 0.11}, "structure": {"cell": {"a": 14.777, "b": 4.208, "c": 6.864, "beta": 117.64}, "sites": [["C", "4c", 0.0498, 0, 0.1073], ["C", "4c", 0.1122, 0.8133, 0.4695], ["C", "4c", 0.14, 0.9867, 0.0582], ["H", "4c", 0.0546, 0.2314, 0.186], ["H", "4c", 0.0871, 1.033, 0.5152], ["H", "4c", 0.1023, 0.6161, 0.5607], ["H", "4c", 0.1976, 0.2252, 0.8989], ["H", "4c", 0.1929, 0.8342, 0.5101], ["O", "4c", 0.0501, 0.7488, 0.242], ["O", "4c", 0.1328, 0.1988, 0.9125], ["O", "4c", 0.2115, 0.8026, 0.1529]], "relaxed_in": "r²SCAN+rVV10", "starting_structure": "a measured one from the Crystallography Open Database"}, "ground_state": {"method": "r²SCAN+rVV10", "program": "dft", "energy_above_hull_meV_per_atom": 216, "magnetic_order": "none"}, "notes_on_the_results": {"notes": ["The conduction band comes within 0.02 eV of its bottom at the zone-boundary point k = (0.5, 0.5, −0.5) too.", "Electrons, whose edge lies at a point near k = (1, 0.44, −0.5): 8.42 mₑ along b, 18.4 at 10° from c and 57 at 10° from the normal to the bc plane, with a harmonic mean of 15.7. Their band comes within 0.02 eV of that edge at the zone-boundary point k = (0.5, 0.5, −0.5), where the gap counts as direct. Their density-of-states mass, with all bands and valleys, is 13.7 mₑ. At the edge's own wavevector, the next band lies 0.74 eV higher. Among the states within 0.1 eV of the edge, that vertical distance falls to about 0.60 eV.", "Holes, whose edge lies at the zone-boundary point k = (0.5, 0.5, −0.5): 1.54 mₑ along b, 30.7 at 4° from a and 210 at 4° from the normal to the ab plane, with a harmonic mean of 4.37. Their density-of-states mass, with all bands and valleys, is 9.96 mₑ. At the edge's own wavevector, the next band lies 0.29 eV lower. Among the states within 0.1 eV of the edge, that vertical distance falls to about 0.11 eV.", "The remaining notes are on the crystal's structure and ground state.", "Its volume ends 7% smaller than in the measured structure from which it began. The calculation leaves out thermal and zero-point expansion."], "on_the_method": {"known_error": "We have no test on crystals of molecules or on bands as narrow as its electrons' and holes', whose masses depend strongly on the functional, and whose real carriers often hop as small polarons."}}, "run_times": {"this_property": ["r²SCAN+rVV10 single point with band energies, 4 runs (22 atoms, 48 k-points): from 7 s (bands at 293 k-points) to 20 s (bands at 320 k-points) on 16 vCPUs (AMD EPYC), summing to 47 s.", "r²SCAN+rVV10 single point with band energies, 2 runs (22 atoms, 48 k-points): 8 s (bands at 7 k-points) and 8 s (bands at 1 k-point) on 4 vCPUs (AMD EPYC).", "BoltzTraP2, band interpolation and Boltzmann transport (22 atoms, 3 bands, 349 irreducible k-points): 5 s on 4 vCPUs (AMD EPYC).", "Together these used 14 vCPU-minutes."]}}